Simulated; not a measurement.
{"formula": "Ag2Ru2O7", "space_group": "Fd-3m", "property": "optical response and colour of a metal", "method": {"name": "r²SCAN", "program": "dft", "known_error": "In our tests on 21 metals, its reflectance near 633 nm missed the measured one by 4 percentage points in the median, but by 19 to 28 in copper, TiN and AuAl₂, and in an earlier test by 38 in VN."}, "notes": ["The spectrum is that of independent particles, without local fields or spin–orbit coupling. The free electrons' damping isn't calculated, but taken as 0.1 eV. The transitions between bands are smeared by 0.1 eV, and their lifetimes, which would smooth peaks and dips, are left out.", "A reflectance is a flat surface's at normal incidence, and the colour is that of its mirror reflection in daylight. They and ε are means over polarisations. The film is free-standing and has that mean ε, and the sunlight is AM1.5G. The sphere is far smaller than the wavelength, and a value for a range is a mean over photon energy.", "These are the figures of the magnetic order that is given, and can change much with that order. The plasma energy and colour can be far off if the moments are false. Its magnetic order, with its orbitals, has less symmetry than the structure, and so adds to any difference between polarisations. Domains, or warmth, would average that part out.", "The lowest plasmon is taken as the first energy at which ε₁ rises through zero with an ε₂ under 2, or under 5 if that zero is sharp.", "The remaining notes are on the crystal's structure and ground state.", "Without a U, r²SCAN can turn an insulating oxide or halide with moments into a metal.", "r²SCAN can give a metal moments that are too large, or that the real one lacks, and can choose the wrong order."], "caution": "The crystal's structure or ground state is in some doubt; see the notes after the results.", "structure": {"origin_choice": 2, "cell": {"a": 10.085}, "sites": [["Ag", "16c", 0, 0, 0], ["Ru", "16d", 0.5, 0.5, 0.5], ["O", "8a", 0.125, 0.125, 0.125], ["O", "48f", 0.4311, 0.125, 0.125]], "relaxed_in": "r²SCAN", "starting_structure": "a guess, made by putting other elements into another crystal's structure, and relaxing or resizing it with learned potentials"}, "values": {"unscreened_plasma_energy_of_free_electrons_eV": 1.81, "polarisation_of_plasmon_and_onset": "in the direction in which the crystal conducts best", "lowest_plasmon_eV": null, "interband_onset_eV": null, "reflectance_percent": {"450 nm": 32, "550 nm": 47, "633 nm": 47, "650 nm": 47}, "permittivity_at_633_nm": {"ε1": -1.0, "ε2": 13}, "interband_ε2": {"0.5 eV": 28, "0.75 eV": 25, "1 eV": 25, "1.25 eV": 28, "1.5 eV": 18, "2 eV": 13, "3 eV": 5.8, "5 eV": 3.9}, "plasmonic_quality_−ε1/ε2_at_633_nm": 0.08, "colour_CIELAB": {"L*": 73, "a*": -3, "b*": 16, "C*": 16}, "sunlight_absorbed_by_an_opaque_piece_percent": 52, "daylight_through_a_10_nm_film_percent": 42, "width_of_hyperbolic_range_eV": null, "absorption_of_a_small_sphere_in_water_um2_per_um3": {"400 to 700 nm": 27, "700 to 1350 nm": 7.1}, "mean_interband_ε2_from_800_to_2500_nm": 25}, "ground_state": {"method": "r²SCAN", "program": "dft", "energy_above_hull_meV_per_atom": 0, "magnetic_order": "ferrimagnetic"}, "notes_on_the_results": {"notes": ["The free electrons' plasma energy is 1.81 eV (2.1 at 55° from a, 1.7 at 43° from b and 1.7 at 35° from c). The plasmon is given for light polarised in the direction in which the crystal conducts best. That polarisation's ε₁ first rises through zero at 0.43 eV, but with an ε₂ of 34 that is too damped to count as a plasmon. That polarisation has no plasmon up to 24 eV.", "Up to 8 eV, the mean ε₂ of the transitions between bands has a local peak of 4.9 at 6.3 eV. For light polarised in the direction in which the crystal conducts best, the ε₂ of the transitions between bands is already over 1 at 0.3 eV, the lowest energy that is looked at, so no onset is given.", "At 633 nm, by axis, ε is −2.4 + 19i at 55° from c, −0.33 + 10i at 45° from b and −0.33 + 10i at 35° from a. Depending on the polarisation, the reflectance runs from 44 to 55%, a contrast of 12 points by the unrounded values.", "Between 0.5 and 5 eV, a small sphere of it in water absorbs with its most prominent peak at 4.92 eV, where its cross-section for each volume is 56 μm² per μm³ and ε is 0.41 + 4.0i for the polarisation that absorbs most. The sphere's plasmon needs ε₁ near −3.5 and a small ε₂.", "From 2.51 eV to 2.88 eV, ε₁ is negative for one polarisation and positive for another, and that is the widest of several such stretches. But to count as hyperbolic it has to be larger in size than ε₂ in both, and no such range is 0.05 eV wide. Within that stretch it comes nearest at 2.65 eV, where ε is −1.0 + 6.7i at 55° from b and 0.94 + 5.9i at 38° from a.", "The order of its spins splits polarisations that the structure makes alike, so its contrast between polarisations and any hyperbolic range may owe something to that order, and aren't given as values.", "The remaining notes are on the crystal's structure and ground state.", "In its magnetic order, a distortion strains the crystal by up to 0.4% and shifts atoms by up to 0.09 Å, which is averaged out in the structure that is given.", "The ground state leaves out spin–orbit coupling, which is strong on Ru, and can change or remove the moments, and with them the order and any gap."]}, "run_times": {"this_property": ["r²SCAN single point with independent-particle optics (22 atoms, 432 k-points, 217 bands, k·p interpolation between the k-points, spin-polarised): 2.2 min on 16 vCPUs (Intel Xeon)."]}}